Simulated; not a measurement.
{"formula": "Ba5Fe4S11", "space_group": "Pmn2_1", "property": "infrared spectrum", "method": {"name": "r²SCAN+rVV10, from the harmonic vibrations at Γ and the Born charges, with those charges from Berry phases, and with the electronic permittivity in HSE06", "program": "dft", "known_error": "In our tests of r²SCAN on 200 measured infrared and Raman lines of 41 crystals, half of the frequencies were within 1.6% and nine in ten within 7%, soft ones worst, but no intensity was compared with a measurement; none of those tests was on a magnet."}, "notes": ["In our tests HSE06's electronic permittivity was 5% below the measured one in MnO, and 7 to 25% below PBEsol+U's in four oxides.", "By symmetry, the optical modes are 27A2, seen in Raman spectra alone; and 32A1 + 26B1 + 32B2, seen in both Raman and infrared spectra.", "Only a few kinds of bond are examined in naming a mode's motion, so it may also stretch others.", "The magnetic order has less symmetry than the atoms, and the modes are averaged over its domains, so any splitting that it causes is left out.", "The lines are at their harmonic, transverse frequencies. Stability away from Γ wasn't calculated. Intensities are areas, averaged over directions and for a mole of the formula as it's written. A relative one has the largest as 100, and is null where symmetry forbids the line. Brackets give the direction of the field that is absorbed. Only the main shares of the kinetic energy are given.", "The remaining notes are on the crystal's structure and ground state.", "Without a U, the gap in r²SCAN+rVV10 of a compound with moments on an open d shell can be several times too narrow.", "r²SCAN+rVV10 can choose the wrong magnetic order, or give one to a crystal that really has none."], "caution": "The crystal's structure or ground state is in some doubt; see the notes after the results.", "structure": {"cell": {"a": 16.023, "b": 7.24, "c": 8.852}, "sites": [["Ba", "2a", 0, 0.0283, 0], ["Ba", "4b", 0.1729, 0.5253, 0.241], ["Ba", "4b", 0.196, 0.9792, 0.6231], ["Fe", "2a", 0, 0.0448, 0.3853], ["Fe", "2a", 0, 0.385, 0.546], ["Fe", "4b", 0.117, 0.523, 0.8508], ["S", "2a", 0, 0.0892, 0.6383], ["S", "2a", 0, 0.3389, 0.2976], ["S", "2a", 0, 0.5817, 0.9752], ["S", "4b", 0.1174, 0.9345, 0.2904], ["S", "4b", 0.1184, 0.5402, 0.5957], ["S", "4b", 0.1726, 0.2555, 0.9292], ["S", "4b", 0.2023, 0.7473, 0.9232]], "relaxed_in": "r²SCAN+rVV10", "starting_structure": "a measured one from the Crystallography Open Database"}, "values": {"infrared_active_lines": 90, "strongest_line_cm-1": 354, "its_intensity_km_per_mol": 845, "total_intensity_km_per_mol": 6622, "highest_polar_longitudinal_frequency_cm-1": 416, "lines": [{"frequency_cm-1": 29, "symmetry": "B1 (∥ a)", "relative_intensity": 0, "raman_active": true, "kinetic_energy": "Ba 63%, S 30%"}, {"frequency_cm-1": 35, "symmetry": "A2", "relative_intensity": null, "raman_active": true, "kinetic_energy": "Ba 59%, S 30%"}, {"frequency_cm-1": 39, "symmetry": "A1 (∥ c)", "relative_intensity": 0, "raman_active": true, "kinetic_energy": "Ba 62%, S 25%"}, {"frequency_cm-1": 45, "symmetry": "B2 (∥ b)", "relative_intensity": 0, "raman_active": true, "kinetic_energy": "Ba 47%, S 28%, Fe 25%"}, {"frequency_cm-1": 51, "symmetry": "A2", "relative_intensity": null, "raman_active": true, "kinetic_energy": "Ba 76%, S 19%"}, {"frequency_cm-1": 53, "symmetry": "B2 (∥ b)", "relative_intensity": 3, "raman_active": true, "kinetic_energy": "Ba 87%"}, {"frequency_cm-1": 55, "symmetry": "A2", "relative_intensity": null, "raman_active": true, "kinetic_energy": "Ba 82%"}, {"frequency_cm-1": 56, "symmetry": "B1 (∥ a)", "relative_intensity": 0, "raman_active": true, "kinetic_energy": "Ba 88%"}, {"frequency_cm-1": 56, "symmetry": "A1 (∥ c)", "relative_intensity": 0, "raman_active": true, "kinetic_energy": "Ba 67%, S 19%"}, {"frequency_cm-1": 58, "symmetry": "A2", "relative_intensity": null, "raman_active": true, "kinetic_energy": "Ba 77%, S 20%"}, {"frequency_cm-1": 66, "symmetry": "A1 (∥ c)", "relative_intensity": 0, "raman_active": true, "kinetic_energy": "Ba 65%, S 19%, Fe 17%"}, {"frequency_cm-1": 66, "symmetry": "B1 (∥ a)", "relative_intensity": 2, "raman_active": true, "kinetic_energy": "Ba 75%, S 20%"}, {"frequency_cm-1": 67, "symmetry": "A2", "relative_intensity": null, "raman_active": true, "kinetic_energy": "Ba 83%"}, {"frequency_cm-1": 68, "symmetry": "B2 (∥ b)", "relative_intensity": 0, "raman_active": true, "kinetic_energy": "Ba 48%, S 28%, Fe 23%"}, {"frequency_cm-1": 70, "symmetry": "A1 (∥ c)", "relative_intensity": 0, "raman_active": true, "kinetic_energy": "Ba 77%"}, {"frequency_cm-1": 70, "symmetry": "B1 (∥ a)", "relative_intensity": 0, "raman_active": true, "kinetic_energy": "Ba 74%, S 17%"}, {"frequency_cm-1": 72, "symmetry": "A2", "relative_intensity": null, "raman_active": true, "kinetic_energy": "Ba 66%, S 22%"}, {"frequency_cm-1": 75, "symmetry": "B2 (∥ b)", "relative_intensity": 4, "raman_active": true, "kinetic_energy": "Ba 64%, S 23%"}, {"frequency_cm-1": 75, "symmetry": "B2 (∥ b)", "relative_intensity": 6, "raman_active": true, "kinetic_energy": "Ba 67%, S 20%"}, {"frequency_cm-1": 75, "symmetry": "A1 (∥ c)", "relative_intensity": 0, "raman_active": true, "kinetic_energy": "Ba 83%"}, {"frequency_cm-1": 78, "symmetry": "B1 (∥ a)", "relative_intensity": 2, "raman_active": true, "kinetic_energy": "S 50%, Ba 39%"}, {"frequency_cm-1": 79, "symmetry": "A2", "relative_intensity": null, "raman_active": true, "kinetic_energy": "Ba 89%"}, {"frequency_cm-1": 82, "symmetry": "A1 (∥ c)", "relative_intensity": 1, "raman_active": true, "kinetic_energy": "Ba 72%, S 21%"}, {"frequency_cm-1": 83, "symmetry": "A2", "relative_intensity": null, "raman_active": true, "kinetic_energy": "S 53%, Ba 38%"}, {"frequency_cm-1": 83, "symmetry": "A1 (∥ c)", "relative_intensity": 0, "raman_active": true, "kinetic_energy": "Ba 84%"}, {"frequency_cm-1": 84, "symmetry": "B2 (∥ b)", "relative_intensity": 0, "raman_active": true, "kinetic_energy": "Ba 77%, S 15%"}, {"frequency_cm-1": 86, "symmetry": "B1 (∥ a)", "relative_intensity": 3, "raman_active": true, "kinetic_energy": "Ba 79%"}, {"frequency_cm-1": 88, "symmetry": "A1 (∥ c)", "relative_intensity": 0, "raman_active": true, "kinetic_energy": "Ba 74%, S 17%"}, {"frequency_cm-1": 90, "symmetry": "B2 (∥ b)", "relative_intensity": 9, "raman_active": true, "kinetic_energy": "Ba 63%, S 24%"}, {"frequency_cm-1": 91, "symmetry": "B2 (∥ b)", "relative_intensity": 2, "raman_active": true, "kinetic_energy": "Ba 59%, S 22%, Fe 19%"}, {"frequency_cm-1": 91, "symmetry": "B1 (∥ a)", "relative_intensity": 3, "raman_active": true, "kinetic_energy": "Ba 69%, S 21%"}, {"frequency_cm-1": 98, "symmetry": "B1 (∥ a)", "relative_intensity": 22, "raman_active": true, "kinetic_energy": "S 48%, Ba 34%, Fe 19%"}, {"frequency_cm-1": 98, "symmetry": "A1 (∥ c)", "relative_intensity": 3, "raman_active": true, "kinetic_energy": "S 41%, Fe 33%, Ba 26%"}, {"frequency_cm-1": 99, "symmetry": "A2", "relative_intensity": null, "raman_active": true, "kinetic_energy": "S 59%, Ba 21%, Fe 20%"}, {"frequency_cm-1": 101, "symmetry": "A1 (∥ c)", "relative_intensity": 14, "raman_active": true, "kinetic_energy": "S 38%, Ba 31%, Fe 31%"}, {"frequency_cm-1": 104, "symmetry": "B2 (∥ b)", "relative_intensity": 1, "raman_active": true, "kinetic_energy": "Ba 51%, Fe 24%, S 24%"}, {"frequency_cm-1": 106, "symmetry": "A2", "relative_intensity": null, "raman_active": true, "kinetic_energy": "S 44%, Fe 33%, Ba 23%"}, {"frequency_cm-1": 108, "symmetry": "A1 (∥ c)", "relative_intensity": 0, "raman_active": true, "kinetic_energy": "S 72%, Fe 16%", "motion": "bends Fe₄S₁₁ groups"}, {"frequency_cm-1": 109, "symmetry": "A2", "relative_intensity": null, "raman_active": true, "kinetic_energy": "S 46%, Fe 40%"}, {"frequency_cm-1": 109, "symmetry": "B2 (∥ b)", "relative_intensity": 0, "raman_active": true, "kinetic_energy": "S 60%, Ba 30%", "motion": "bends Fe₄S₁₁ groups"}, {"frequency_cm-1": 109, "symmetry": "B1 (∥ a)", "relative_intensity": 20, "raman_active": true, "kinetic_energy": "S 36%, Ba 33%, Fe 31%"}, {"frequency_cm-1": 111, "symmetry": "B2 (∥ b)", "relative_intensity": 15, "raman_active": true, "kinetic_energy": "Ba 42%, S 40%, Fe 19%"}, {"frequency_cm-1": 114, "symmetry": "A1 (∥ c)", "relative_intensity": 2, "raman_active": true, "kinetic_energy": "S 79%", "motion": "bends Fe₄S₁₁ groups"}, {"frequency_cm-1": 115, "symmetry": "B1 (∥ a)", "relative_intensity": 3, "raman_active": true, "kinetic_energy": "S 54%, Fe 30%, Ba 16%"}, {"frequency_cm-1": 121, "symmetry": "A1 (∥ c)", "relative_intensity": 11, "raman_active": true, "kinetic_energy": "S 48%, Fe 34%, Ba 17%", "motion": "bends Fe₄S₁₁ groups"}, {"frequency_cm-1": 121, "symmetry": "B2 (∥ b)", "relative_intensity": 3, "raman_active": true, "kinetic_energy": "S 50%, Fe 34%, Ba 16%", "motion": "bends Fe₄S₁₁ groups"}, {"frequency_cm-1": 124, "symmetry": "A2", "relative_intensity": null, "raman_active": true, "kinetic_energy": "S 56%, Fe 37%", "motion": "bends Fe₄S₁₁ groups"}, {"frequency_cm-1": 125, "symmetry": "B2 (∥ b)", "relative_intensity": 11, "raman_active": true, "kinetic_energy": "S 61%, Ba 25%"}, {"frequency_cm-1": 127, "symmetry": "A1 (∥ c)", "relative_intensity": 14, "raman_active": true, "kinetic_energy": "S 46%, Fe 30%, Ba 25%"}, {"frequency_cm-1": 127, "symmetry": "A2", "relative_intensity": null, "raman_active": true, "kinetic_energy": "S 52%, Fe 24%, Ba 24%"}, {"frequency_cm-1": 130, "symmetry": "B1 (∥ a)", "relative_intensity": 0, "raman_active": true, "kinetic_energy": "S 52%, Fe 28%, Ba 19%", "motion": "bends Fe₄S₁₁ groups"}, {"frequency_cm-1": 132, "symmetry": "B2 (∥ b)", "relative_intensity": 6, "raman_active": true, "kinetic_energy": "S 55%, Fe 23%, Ba 22%", "motion": "bends Fe₄S₁₁ groups"}, {"frequency_cm-1": 139, "symmetry": "B1 (∥ a)", "relative_intensity": 10, "raman_active": true, "kinetic_energy": "S 47%, Fe 32%, Ba 21%", "motion": "bends Fe₄S₁₁ groups"}, {"frequency_cm-1": 139, "symmetry": "A1 (∥ c)", "relative_intensity": 0, "raman_active": true, "kinetic_energy": "S 54%, Fe 32%", "motion": "bends Fe₄S₁₁ groups"}, {"frequency_cm-1": 149, "symmetry": "B1 (∥ a)", "relative_intensity": 3, "raman_active": true, "kinetic_energy": "S 81%", "motion": "bends Fe₄S₁₁ groups"}, {"frequency_cm-1": 150, "symmetry": "A2", "relative_intensity": null, "raman_active": true, "kinetic_energy": "S 70%, Fe 23%", "motion": "bends Fe₄S₁₁ groups"}, {"frequency_cm-1": 150, "symmetry": "B2 (∥ b)", "relative_intensity": 0, "raman_active": true, "kinetic_energy": "S 53%, Fe 35%", "motion": "bends Fe₄S₁₁ groups"}, {"frequency_cm-1": 155, "symmetry": "B1 (∥ a)", "relative_intensity": 2, "raman_active": true, "kinetic_energy": "S 81%", "motion": "bends Fe₄S₁₁ groups"}, {"frequency_cm-1": 155, "symmetry": "A1 (∥ c)", "relative_intensity": 14, "raman_active": true, "kinetic_energy": "S 87%", "motion": "bends Fe₄S₁₁ groups"}, {"frequency_cm-1": 155, "symmetry": "A2", "relative_intensity": null, "raman_active": true, "kinetic_energy": "S 71%, Fe 21%", "motion": "bends Fe₄S₁₁ groups"}, {"frequency_cm-1": 157, "symmetry": "B1 (∥ a)", "relative_intensity": 4, "raman_active": true, "kinetic_energy": "S 68%, Fe 25%", "motion": "bends Fe₄S₁₁ groups"}, {"frequency_cm-1": 159, "symmetry": "B2 (∥ b)", "relative_intensity": 2, "raman_active": true, "kinetic_energy": "S 71%, Fe 23%", "motion": "bends Fe₄S₁₁ groups"}, {"frequency_cm-1": 162, "symmetry": "A1 (∥ c)", "relative_intensity": 0, "raman_active": true, "kinetic_energy": "S 64%, Fe 34%", "motion": "bends Fe₄S₁₁ groups"}, {"frequency_cm-1": 162, "symmetry": "A2", "relative_intensity": null, "raman_active": true, "kinetic_energy": "S 77%, Fe 20%", "motion": "bends Fe₄S₁₁ groups"}, {"frequency_cm-1": 162, "symmetry": "B2 (∥ b)", "relative_intensity": 5, "raman_active": true, "kinetic_energy": "S 69%, Fe 29%", "motion": "bends Fe₄S₁₁ groups"}, {"frequency_cm-1": 164, "symmetry": "A2", "relative_intensity": null, "raman_active": true, "kinetic_energy": "S 82%", "motion": "bends Fe₄S₁₁ groups"}, {"frequency_cm-1": 165, "symmetry": "B2 (∥ b)", "relative_intensity": 7, "raman_active": true, "kinetic_energy": "S 74%, Fe 18%", "motion": "bends Fe₄S₁₁ groups"}, {"frequency_cm-1": 166, "symmetry": "A1 (∥ c)", "relative_intensity": 15, "raman_active": true, "kinetic_energy": "S 65%, Fe 27%", "motion": "bends Fe₄S₁₁ groups"}, {"frequency_cm-1": 168, "symmetry": "B1 (∥ a)", "relative_intensity": 1, "raman_active": true, "kinetic_energy": "S 85%", "motion": "bends Fe₄S₁₁ groups"}, {"frequency_cm-1": 171, "symmetry": "A1 (∥ c)", "relative_intensity": 2, "raman_active": true, "kinetic_energy": "S 80%", "motion": "bends Fe₄S₁₁ groups"}, {"frequency_cm-1": 173, "symmetry": "B2 (∥ b)", "relative_intensity": 0, "raman_active": true, "kinetic_energy": "S 74%, Fe 21%", "motion": "bends Fe₄S₁₁ groups"}, {"frequency_cm-1": 177, "symmetry": "A1 (∥ c)", "relative_intensity": 7, "raman_active": true, "kinetic_energy": "S 84%", "motion": "bends Fe₄S₁₁ groups"}, {"frequency_cm-1": 182, "symmetry": "B1 (∥ a)", "relative_intensity": 29, "raman_active": true, "kinetic_energy": "S 78%, Fe 20%", "motion": "bends Fe₄S₁₁ groups"}, {"frequency_cm-1": 183, "symmetry": "B2 (∥ b)", "relative_intensity": 2, "raman_active": true, "kinetic_energy": "S 84%", "motion": "bends Fe₄S₁₁ groups"}, {"frequency_cm-1": 184, "symmetry": "A2", "relative_intensity": null, "raman_active": true, "kinetic_energy": "S 81%, Fe 16%", "motion": "bends Fe₄S₁₁ groups"}, {"frequency_cm-1": 195, "symmetry": "B1 (∥ a)", "relative_intensity": 3, "raman_active": true, "kinetic_energy": "S 90%", "motion": "bends Fe₄S₁₁ groups"}, {"frequency_cm-1": 196, "symmetry": "A2", "relative_intensity": null, "raman_active": true, "kinetic_energy": "S 93%", "motion": "bends Fe₄S₁₁ groups"}, {"frequency_cm-1": 198, "symmetry": "A1 (∥ c)", "relative_intensity": 0, "raman_active": true, "kinetic_energy": "S 81%, Fe 19%", "motion": "bends Fe₄S₁₁ groups"}, {"frequency_cm-1": 199, "symmetry": "B2 (∥ b)", "relative_intensity": 0, "raman_active": true, "kinetic_energy": "S 83%", "motion": "bends Fe₄S₁₁ groups"}, {"frequency_cm-1": 203, "symmetry": "B2 (∥ b)", "relative_intensity": 0, "raman_active": true, "kinetic_energy": "S 91%", "motion": "bends Fe₄S₁₁ groups"}, {"frequency_cm-1": 204, "symmetry": "A1 (∥ c)", "relative_intensity": 26, "raman_active": true, "kinetic_energy": "S 87%", "motion": "bends Fe₄S₁₁ groups"}, {"frequency_cm-1": 205, "symmetry": "A2", "relative_intensity": null, "raman_active": true, "kinetic_energy": "S 88%", "motion": "bends Fe₄S₁₁ groups"}, {"frequency_cm-1": 206, "symmetry": "B1 (∥ a)", "relative_intensity": 0, "raman_active": true, "kinetic_energy": "S 92%", "motion": "bends Fe₄S₁₁ groups"}, {"frequency_cm-1": 225, "symmetry": "A2", "relative_intensity": null, "raman_active": true, "kinetic_energy": "S 91%", "motion": "bends Fe₄S₁₁ groups"}, {"frequency_cm-1": 225, "symmetry": "B1 (∥ a)", "relative_intensity": 2, "raman_active": true, "kinetic_energy": "S 90%", "motion": "bends Fe₄S₁₁ groups"}, {"frequency_cm-1": 272, "symmetry": "A1 (∥ c)", "relative_intensity": 0, "raman_active": true, "kinetic_energy": "S 78%, Fe 22%", "motion": "stretches Fe–S"}, {"frequency_cm-1": 273, "symmetry": "B2 (∥ b)", "relative_intensity": 1, "raman_active": true, "kinetic_energy": "S 77%, Fe 23%", "motion": "stretches Fe–S"}, {"frequency_cm-1": 282, "symmetry": "A1 (∥ c)", "relative_intensity": 4, "raman_active": true, "kinetic_energy": "S 71%, Fe 28%", "motion": "stretches Fe–S"}, {"frequency_cm-1": 283, "symmetry": "B2 (∥ b)", "relative_intensity": 2, "raman_active": true, "kinetic_energy": "S 71%, Fe 28%", "motion": "stretches Fe–S"}, {"frequency_cm-1": 304, "symmetry": "A1 (∥ c)", "relative_intensity": 13, "raman_active": true, "kinetic_energy": "S 69%, Fe 31%", "motion": "stretches Fe–S"}, {"frequency_cm-1": 305, "symmetry": "B2 (∥ b)", "relative_intensity": 7, "raman_active": true, "kinetic_energy": "S 69%, Fe 31%", "motion": "stretches Fe–S"}, {"frequency_cm-1": 327, "symmetry": "B2 (∥ b)", "relative_intensity": 20, "raman_active": true, "kinetic_energy": "S 70%, Fe 30%", "motion": "stretches Fe–S"}, {"frequency_cm-1": 328, "symmetry": "A1 (∥ c)", "relative_intensity": 0, "raman_active": true, "kinetic_energy": "S 68%, Fe 31%", "motion": "stretches Fe–S"}, {"frequency_cm-1": 329, "symmetry": "B1 (∥ a)", "relative_intensity": 24, "raman_active": true, "kinetic_energy": "S 80%, Fe 20%", "motion": "stretches Fe–S"}, {"frequency_cm-1": 331, "symmetry": "A2", "relative_intensity": null, "raman_active": true, "kinetic_energy": "S 80%, Fe 20%", "motion": "stretches Fe–S"}, {"frequency_cm-1": 340, "symmetry": "A1 (∥ c)", "relative_intensity": 13, "raman_active": true, "kinetic_energy": "S 89%", "motion": "stretches Fe–S"}, {"frequency_cm-1": 342, "symmetry": "B2 (∥ b)", "relative_intensity": 29, "raman_active": true, "kinetic_energy": "S 89%", "motion": "stretches Fe–S"}, {"frequency_cm-1": 346, "symmetry": "B1 (∥ a)", "relative_intensity": 34, "raman_active": true, "kinetic_energy": "S 67%, Fe 33%", "motion": "stretches Fe–S antisymmetrically"}, {"frequency_cm-1": 349, "symmetry": "A2", "relative_intensity": null, "raman_active": true, "kinetic_energy": "S 65%, Fe 34%", "motion": "stretches Fe–S antisymmetrically"}, {"frequency_cm-1": 352, "symmetry": "A2", "relative_intensity": null, "raman_active": true, "kinetic_energy": "S 60%, Fe 40%", "motion": "stretches Fe–S"}, {"frequency_cm-1": 352, "symmetry": "B1 (∥ a)", "relative_intensity": 0, "raman_active": true, "kinetic_energy": "S 61%, Fe 39%", "motion": "stretches Fe–S antisymmetrically"}, {"frequency_cm-1": 354, "symmetry": "B2 (∥ b)", "relative_intensity": 100, "raman_active": true, "kinetic_energy": "S 63%, Fe 37%", "motion": "stretches Fe–S antisymmetrically"}, {"frequency_cm-1": 355, "symmetry": "A1 (∥ c)", "relative_intensity": 7, "raman_active": true, "kinetic_energy": "S 64%, Fe 36%", "motion": "stretches Fe–S antisymmetrically"}, {"frequency_cm-1": 359, "symmetry": "A1 (∥ c)", "relative_intensity": 38, "raman_active": true, "kinetic_energy": "S 64%, Fe 36%", "motion": "stretches Fe–S"}, {"frequency_cm-1": 359, "symmetry": "B2 (∥ b)", "relative_intensity": 0, "raman_active": true, "kinetic_energy": "S 64%, Fe 36%", "motion": "stretches Fe–S"}, {"frequency_cm-1": 362, "symmetry": "A1 (∥ c)", "relative_intensity": 41, "raman_active": true, "kinetic_energy": "S 67%, Fe 33%", "motion": "stretches Fe–S"}, {"frequency_cm-1": 364, "symmetry": "B2 (∥ b)", "relative_intensity": 0, "raman_active": true, "kinetic_energy": "S 68%, Fe 32%", "motion": "stretches Fe–S"}, {"frequency_cm-1": 368, "symmetry": "A2", "relative_intensity": null, "raman_active": true, "kinetic_energy": "S 68%, Fe 32%", "motion": "stretches Fe–S"}, {"frequency_cm-1": 374, "symmetry": "B1 (∥ a)", "relative_intensity": 43, "raman_active": true, "kinetic_energy": "S 70%, Fe 29%", "motion": "stretches Fe–S"}, {"frequency_cm-1": 375, "symmetry": "A1 (∥ c)", "relative_intensity": 15, "raman_active": true, "kinetic_energy": "S 67%, Fe 33%", "motion": "stretches Fe–S"}, {"frequency_cm-1": 377, "symmetry": "B2 (∥ b)", "relative_intensity": 9, "raman_active": true, "kinetic_energy": "S 66%, Fe 33%", "motion": "stretches Fe–S"}, {"frequency_cm-1": 384, "symmetry": "B1 (∥ a)", "relative_intensity": 48, "raman_active": true, "kinetic_energy": "S 59%, Fe 41%", "motion": "stretches Fe–S antisymmetrically"}, {"frequency_cm-1": 385, "symmetry": "A1 (∥ c)", "relative_intensity": 0, "raman_active": true, "kinetic_energy": "S 74%, Fe 26%", "motion": "stretches Fe–S"}, {"frequency_cm-1": 387, "symmetry": "B2 (∥ b)", "relative_intensity": 4, "raman_active": true, "kinetic_energy": "S 74%, Fe 26%", "motion": "stretches Fe–S"}, {"frequency_cm-1": 393, "symmetry": "A2", "relative_intensity": null, "raman_active": true, "kinetic_energy": "S 72%, Fe 28%", "motion": "stretches Fe–S antisymmetrically"}, {"frequency_cm-1": 401, "symmetry": "B1 (∥ a)", "relative_intensity": 26, "raman_active": true, "kinetic_energy": "S 74%, Fe 26%", "motion": "stretches Fe–S antisymmetrically"}, {"frequency_cm-1": 412, "symmetry": "A2", "relative_intensity": null, "raman_active": true, "kinetic_energy": "S 66%, Fe 34%", "motion": "stretches Fe–S antisymmetrically"}]}, "ground_state": {"method": "r²SCAN+rVV10", "program": "dft", "energy_above_hull_meV_per_atom": 0, "magnetic_order": "antiferromagnetic"}, "notes_on_the_results": {"notes": ["The Born charges, as means over directions and each element's atoms, are 2.88 for Ba, 1.97 for Fe and −2.03 for S. A line's dipole needn't follow from the mean Born charges, since their principal values run from 1.96 to 3.35 for Ba, from 1.03 to 2.40 for Fe and from −3.73 to −0.78 for S.", "The remaining notes are on the crystal's structure and ground state.", "A non-collinear magnetic order, of which none was calculated, is likely to be lower.", "In its magnetic order, a distortion shifts atoms by up to 0.03 Å, which is averaged out in the structure that is given."]}, "run_times": {"this_property": ["r²SCAN+rVV10 finite-difference Γ-point phonons with their ground state (80 atoms, 12 k-points, spin-polarised): 99 min on 16 vCPUs (AMD EPYC).", "r²SCAN+rVV10 single point with Berry-phase polarisation, 121 runs (80 atoms, 45 k-points, spin-polarised): 3.7 to 22 min each on 16 vCPUs, summing to 17 h.", "HSE06 single point (80 atoms, 9 k-points, spin-polarised): 8.2 min on 16 vCPUs (AMD EPYC).", "HSE06 DFPT permittivity and Born charges with their ground state (80 atoms, 9 k-points, further k-points of its own for the field's response, spin-polarised): 95 min on 32 vCPUs (Intel Xeon).", "Together these used 357 vCPU-hours."]}}